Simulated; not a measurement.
{"formula": "Cu3Ni(OH)6Cl2", "space_group": "R-3m", "property": "a calculation that gave no result", "of": {"calculation": "Bader's analysis"}, "method": {"name": "Bader's analysis, for the crystal as relaxed in r²SCAN+U (U = 3 eV on Cu and 2.4 eV on Ni)", "program": "dft"}, "notes": ["The remaining notes are on the crystal's structure and ground state.", "A non-collinear magnetic order, of which none was calculated, may be lower.", "In our tests on ten oxides and oxychlorides of divalent Cu, the gap in r²SCAN with a U missed measured ones by 0.4 eV on average, and was from 1.0 too narrow to 0.4 too wide.", "r²SCAN+U can choose the wrong magnetic order, or give one to a crystal that really has none.", "Where Cu is beyond divalent, the gap and the moments can be false: r²SCAN with a U gave both to LaCuO₃, whose films are paramagnetic metals (Wang et al., arXiv:2504.07369, 2025)."], "caution": "The crystal's structure or ground state is in some doubt; see the notes after the results.", "structure": {"cell": {"a": 6.865, "c": 13.764}, "sites": [["Cu", "9d", 0.5, 0, 0.5], ["Ni", "3a", 0, 0, 0], ["O", "18h", 0.1261, 0.8739, 0.1047], ["H", "18h", 0.1327, 0.8673, 0.5915], ["Cl", "6c", 0, 0, 0.3088]], "relaxed_in": "r²SCAN+U (U = 3 eV on Cu and 2.4 eV on Ni)", "starting_structure": "a calculated one from the Materials Project"}, "ground_state": {"method": "r²SCAN+U", "program": "dft", "energy_above_hull_meV_per_atom": 0, "magnetic_order": "antiferromagnetic"}, "notes_on_the_results": {"notes": ["The DFT code has no result, since this run didn't finish.", "The remaining notes are on the crystal's structure and ground state.", "In its magnetic order, a distortion shifts atoms by up to 0.01 Å, which is averaged out in the structure that is given."]}, "run_times": {"this_calculation": ["r²SCAN+U single point with Bader charges, stopped by an error, 3 runs (36 atoms, 108 k-points, spin-polarised): 4.9 to 9.2 min each on 16 vCPUs (AMD EPYC), summing to 20 min."]}}